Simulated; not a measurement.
{"film": "amorphous In–Ga–Zn oxide (In:Ga:Zn = 5:1:3)", "defect": "one added H", "method": "Plane-wave PAW DFT in VASP 6.6.1, with the potentials In_d, Ga_d_GW, Zn, O and H, at 450 eV, in a periodic amorphous cell of about 72 metal atoms, made self-consistent at the one k-point (¼, ¼, ¼). Each run begins with a rough one in PBEsol, which in a charged cell gives a BRMIX warning, as it starts from neutral atoms. Every run is a single point at a structure that r²SCAN relaxed in our DFT code, in a cell that a learned potential had quenched. A defect's structure is a minimum from a search about one site. It needn't be the lowest there, nor its charge the stable one. The cell has one defect for about 100 O, and a uniform background cancels any charge. Its O are matched to the perfect film's by the least movement, which also names any vacant site, and a distance from the defect is from the nearest of that site and its H. r²SCAN and LAK are meta-GGAs, and HSE06 is a screened hybrid. A hyperfine coupling, as ESR or ENDOR sees it, is between the cell's one unpaired electron and a nucleus, with the atoms at rest, scalar relativity and no spin–orbit coupling. It has an isotropic (Fermi contact) part and a dipolar one, and its principal values include both. The core's polarisation is included for O, and left out for the metals. The nuclear g-factors are 5.586 for ¹H, −0.758 for ¹⁷O, 1.231 for ¹¹⁵In, 1.344 for ⁶⁹Ga and 0.350 for ⁶⁷Zn, from PySCF's table. An atom's spin is that within its own sphere, so the atoms' spins add up to less than one, and H's small sphere holds only about 37% of a neutral H atom's. The spread is the share of the atoms over which the spin lies, by the participation ratio of their spins' sizes. The pattern's standard deviation is that in field of all the ESR lines together, resolved splittings included, from the couplings of all the cell's In, Ga and H, taken as those isotopes, over all directions, at a g of 2 and in a much greater field. It isn't one line's width, and where one nucleus gives most of it, ESR may see separate lines. In, Ga and Zn count as bonded to O within 2.65, 2.35 and 2.5 Å, and to H within 2.45, 2.2 and 2.25, and H to O within 1.3.", "film's_making": "The film is modelled by 6 cubic, periodic and stoichiometric cells of 168 atoms, with no surface and no hydrogen of their own. A learned potential cooled each from a melt, at 10 K/ps from 1,900 to 700 K, at no pressure. 2 more of this film's cells were dropped for beginning to crystallise. r²SCAN relaxed the cells to zero pressure, though a cube keeps a shear stress of about 1 GPa, and aged them: it put a vacancy (neutral, and +2) or a proton at each O, or a hydride beside each metal atom, relaxed, undid that and relaxed again, and kept any form that was over 0.04 eV lower with no O–O or metal–metal bond. A wider search can still find lower ones. A sputtered or ALD film isn't made so, and its structure may differ.", "known_errors": "Such a form is almost never the stable one, and many sites have none. Of about 2,100, 99% lay over the mean of the two neighbouring charges in HSE06, and a neutral H atom by 1.7 to 3.2 eV. In eight small radicals in r²SCAN, each element's largest principal values were on average within 3% of those of PySCF with all electrons. In another, whose spin lies in a p orbital of O, r²SCAN's isotropic part there was 50% too large, and HSE06's 4%. At a Zn with spin in its d shell, the core's term that is left out can exceed the isotropic coupling. In six defects' cells in r²SCAN, four k-points moved the largest isotropic coupling by at most 3%, though in three the gap closed, so a larger cell, which wasn't tried, might not hold the electron so. LAK's and HSE06's values are at r²SCAN's structure, and would differ at their own. No second code has repeated a film.", "lab_check": "Against the largest principal values at ten nuclei, of interstitial Zn in ZnSe, H in CaF₂, muonium in MgO and the radicals ZnH, GaO and InO, HSE06's median miss was 5%, with eight within 30%, which passes our bars of 15% and three quarters. r²SCAN's was 5%, and LAK's 6%. But the only Ga and In among them, in GaO and InO, were 46 and 68% too small in HSE06, 30 and 44% in r²SCAN, and 10 and 12% in LAK. We found no measured coupling of a vacancy, or in a film.", "series": "Hyperfine couplings: added H atoms in amorphous In–Ga–Zn oxide (In:Ga:Zn = 5:1:3)", "cell": {"name": "cell 1, site 108", "atoms_with_no_defect": "In40 Ga8 Zn24 O96", "side_Å": 12.89, "film's_density_g/cm³": 6.31}, "charge": "0", "hydrogen_is": "H on metal", "about_this_form": ["This form is a minimum in r²SCAN, but not in HSE06. Relaxing it in HSE06 in our DFT code led to another structure, with a move of 1.5 Å and a formation energy about 2.5 eV lower, whose highest electron lies in the conduction band. All values here, HSE06's included, are at r²SCAN's structure."], "electrons": "one fewer than O²⁻, OH⁻, H⁻ and H₂ need, as with a neutral H atom or a hole on O", "spin's_spread": {"r²SCAN": 0.033, "LAK": 0.034, "HSE06": 0.028}, "atom_with_the_most_spin_in_its_sphere": {"r²SCAN": "H 168", "LAK": "H 168", "HSE06": "H 168"}, "nuclei,_which_are_any_H_and_the_atoms_with_the_most_spin_or_contact_density": [{"nucleus": "¹H of atom 168", "neighbours_(and_how_many_O_each_metal_has)": "Zn at 1.74 Å (5 O); nearest O at 2.42 and 2.48 Å", "spin_in_s,_p_and_d": {"r²SCAN": "0.260 0.001 0.000", "LAK": "0.260 0.001 0.000", "HSE06": "0.286 0.000 0.000"}, "isotropic_coupling_MHz": {"r²SCAN": 999, "LAK": 991, "HSE06": 1081}, "principal_values_MHz": {"r²SCAN": [997, 999, 1001], "LAK": [989, 991, 992], "HSE06": [1078, 1081, 1083]}}, {"nucleus": "¹⁷O of atom 77", "neighbours_(and_how_many_O_each_metal_has)": "Zn at 2.02 Å (5 O), In at 2.15 Å (6 O), In at 2.22 Å (6 O), In at 2.22 Å (6 O)", "from_the_defect_Å": 2.43, "in_the_perfect_film": "Zn at 2.01 Å (5 O), In at 2.16 Å (6 O), In at 2.21 Å (6 O), In at 2.25 Å (6 O)", "moved_from_there_Å": 0.1, "spin_in_s,_p_and_d": {"r²SCAN": "0.005 0.098 0.000", "LAK": "0.006 0.103 0.000", "HSE06": "0.006 0.098 0.000"}, "isotropic_coupling_MHz": {"r²SCAN": -44.1, "LAK": -48.7, "HSE06": -42.9}, "principal_values_MHz": {"r²SCAN": [-25.3, -25.6, -81.4], "LAK": [-30.2, -30.6, -85.3], "HSE06": [-24.0, -24.3, -80.3]}}, {"nucleus": "⁶⁷Zn of atom 62", "neighbours": "O at 2.02, 2.03, 2.10, 2.16 and 2.42 Å; H at 1.74 Å; nearest metal Zn at 2.98 Å", "from_the_defect_Å": 1.74, "in_the_perfect_film": "O at 2.01, 2.06, 2.10, 2.14 and 2.21 Å; nearest metal Zn at 2.96 Å", "moved_from_there_Å": 0.15, "spin_in_s,_p_and_d": {"r²SCAN": "-0.001 0.014 0.069", "LAK": "-0.002 0.012 0.074", "HSE06": "0.002 0.019 0.058"}, "isotropic_coupling_MHz": {"r²SCAN": -10.4, "LAK": -13.2, "HSE06": 1.4}, "principal_values_MHz": {"r²SCAN": [9.1, -13.2, -27.2], "LAK": [7.0, -16.0, -30.8], "HSE06": [-2.6, -14.0, 20.9]}}, {"nucleus": "¹⁷O of atom 108", "from_the_defect_Å": 2.48, "moved_from_there_Å": 0.09, "spin_in_s,_p_and_d": {"r²SCAN": "0.005 0.075 0.000", "LAK": "0.005 0.077 0.000", "HSE06": "0.006 0.071 0.000"}, "isotropic_coupling_MHz": {"r²SCAN": -44.6, "LAK": -47.8, "HSE06": -43.8}, "principal_values_MHz": {"r²SCAN": [-30.3, -30.5, -72.9], "LAK": [-33.9, -34.2, -75.2], "HSE06": [-29.9, -30.1, -71.2]}}, {"nucleus": "¹¹⁵In of atom 10", "neighbours": "O at 2.08, 2.15, 2.18, 2.22, 2.31 and 2.37 Å; nearest metal Zn at 3.01 Å", "from_the_defect_Å": 2.67, "in_the_perfect_film": "O at 2.07, 2.16, 2.20, 2.21, 2.31 and 2.32 Å; nearest metal Zn at 3.00 Å", "moved_from_there_Å": 0.06, "spin_in_s,_p_and_d": {"r²SCAN": "-0.003 -0.003 0.000", "LAK": "-0.003 -0.004 0.000", "HSE06": "-0.003 -0.003 0.000"}, "isotropic_coupling_MHz": {"r²SCAN": -78.1, "LAK": -76.9, "HSE06": -83.5}, "principal_values_MHz": {"r²SCAN": [-76.2, -78.1, -80.0], "LAK": [-74.6, -77.3, -79.0], "HSE06": [-81.4, -83.4, -85.7]}}, {"nucleus": "¹¹⁵In of atom 26", "neighbours": "O at 2.13, 2.16, 2.16, 2.20, 2.24 and 2.25 Å; nearest metal Ga at 2.90 Å", "from_the_defect_Å": 2.87, "in_the_perfect_film": "O at 2.11, 2.16, 2.16, 2.19, 2.24 and 2.26 Å; nearest metal Ga at 2.91 Å", "moved_from_there_Å": 0.01, "spin_in_s,_p_and_d": {"r²SCAN": "-0.002 -0.002 0.000", "LAK": "-0.002 -0.003 -0.001", "HSE06": "-0.002 -0.002 0.000"}, "isotropic_coupling_MHz": {"r²SCAN": -43.6, "LAK": -45.3, "HSE06": -44.0}, "principal_values_MHz": {"r²SCAN": [-42.5, -43.6, -44.7], "LAK": [-43.9, -45.7, -46.4], "HSE06": [-42.9, -44.0, -45.3]}}, {"nucleus": "¹¹⁵In of atom 39", "neighbours": "O at 2.14, 2.15, 2.15, 2.15, 2.18 and 2.46 Å; nearest metal In at 3.23 Å", "from_the_defect_Å": 3.75, "in_the_perfect_film": "O at 2.13, 2.15, 2.16, 2.20, 2.21 and 2.37 Å; nearest metal Zn at 3.22 Å", "moved_from_there_Å": 0.07, "spin_in_s,_p_and_d": {"r²SCAN": "-0.001 -0.001 0.001", "LAK": "-0.001 -0.001 0.001", "HSE06": "-0.001 -0.001 0.001"}, "isotropic_coupling_MHz": {"r²SCAN": -21.5, "LAK": -26.7, "HSE06": -18.8}, "principal_values_MHz": {"r²SCAN": [-21.1, -21.2, -22.1], "LAK": [-26.2, -26.7, -27.2], "HSE06": [-18.5, -18.6, -19.4]}}], "ESR_pattern's_standard_deviation_mT": {"whole": {"r²SCAN": 20.4, "LAK": 20.4, "HSE06": 21.9}, "without_the_nucleus_that_adds_most": {"r²SCAN": 9.9, "LAK": 10.1, "HSE06": 10.3}}, "run_times": ["r²SCAN single point with spin, and hyperfine couplings, in VASP (169 atoms): 1,692 s on 16 vCPUs (Intel Xeon).", "LAK single point with spin, and hyperfine couplings, in VASP (169 atoms): 2,119 s on 16 vCPUs (AMD EPYC).", "HSE06 single point with spin, and hyperfine couplings, in VASP (169 atoms): 4,002 s on 32 vCPUs (Intel Xeon)."]}